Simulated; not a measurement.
{"formula": "Ba4In3Ga", "space_group": "Pmm2", "property": "Bader charges", "method": {"name": "r²SCAN, with Bader's analysis of the density", "program": "our DFT code", "known_error": "In our tests on over 100 crystals, our DFT code's and VASP's mean charges of an element differed by 0.01 e in the median, and by about 0.3 e at most, in perchlorates, where our DFT code's match a calculation with all the electrons."}, "notes": ["A Bader charge is not an oxidation state: in a salt it's usually smaller, and in an alloy it also counts how the atoms share the space.", "Our own script averages the atoms' charges, and gives any maximum of the density on a bond between two like atoms of a non-metal or metalloid to those atoms.", "Electrons between the atoms, as in an electride, count as an atom's unless the density has a maximum there."], "caution": "The crystal's structure or ground state is in some doubt; see the notes after the results.", "values": {"mean_charges_e": {"Ba": 1.15, "In": -1.14, "Ga": -1.17}, "mean_basin_volumes_Å3": {"Ba": 34.5, "In": 46.7, "Ga": 42.3}}, "structure": {"cell": {"a": 4.743, "b": 4.986, "c": 13.552}, "sites": [["Ba", "1a", 0, 0, 0], ["Ba", "1b", 0, 0.5, 0.2773], ["Ba", "1c", 0.5, 0, 0.4951], ["Ba", "1d", 0.5, 0.5, 0.7878], ["In", "1a", 0, 0, 0.7071], ["In", "1b", 0, 0.5, 0.575], ["In", "1c", 0.5, 0, 0.2008], ["Ga", "1d", 0.5, 0.5, 0.0741]], "relaxed_in": "r²SCAN", "starting_structure": "a calculated one from the Alexandria database"}, "ground_state": {"method": "r²SCAN", "program": "our DFT code", "energy_above_hull_meV_per_atom": 41, "magnetic_order": "antiferromagnetic"}, "notes_on_the_results": {"notes": ["The remaining notes are on the crystal's structure and ground state.", "Only some starts reach its moments, and DFT often gives such a metal moments that the real one lacks, so this one's may not be real."]}, "run_times": {"this_property": ["Our DFT code, r²SCAN single point with Bader charges (16 atoms, 144 k-points, spin-polarised): 2.0 min on 16 vCPUs (AMD EPYC)."]}}